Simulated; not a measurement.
{"material": "amorphous Ge₃₈As₂₁Se₄₁", "family": "selector and phase-change alloys", "design": {"base": "Se", "second": "As", "second_percent": 21, "third": "Ge", "third_percent": 38, "fourth": null, "fourth_percent": 0}, "nominal_atomic_percent": {"As": 21.0, "Ge": 38.0, "Se": 41.0}, "method": "One cell of this glass, which learned potentials quenched from the melt and DFT then relaxed. One cell's values scatter about the glass's. The melts were cooled under a load, which was chosen to bring six trial glasses near their measured densities. So fast a quench leaves more disorder than a real glass has, and the composition may really crystallise or unmix. VASP then calculated the cells in r²SCAN+rVV10 at one k-point, without spin. A learned potential proposes how the ions follow a strain or a field, and directions in which it slides are pinned. That can leave one cell's modulus a fifth too high. The moduli are Voigt's averages, an upper bound. Neighbours are counted within 0.4 Å of the sum of their covalent radii but not across four-membered rings, and their means are over the atoms. The mean bond length averages each kind of bond's median. The formation energy is from the elements' crystals and molecules, with no correction. The electrons' responses are plain r²SCAN's. The spectrum is of independent electrons on a finer mesh, with the empty bands raised by HSE06's shift. Tauc's line is fitted where α is 100,000 to 400,000 per cm. The index is at 1550 nm, from that spectrum alone. The index leaves out the defects' absorption, below the Tauc gap or under 0.25 eV in r²SCAN. A nearly gapless cell's index can be a fifth from the others'.", "check_against_measurements": {"summary": "Against measurements on chalcogenide films and glasses, this method's mean error, and its root-mean-square error in a change, were: density 3% low and 4% (32 cases, and 1 with no value); Young's modulus 14% low and 20% (32 cases); index 7% high and 11% (18 cases); dielectric constant κ 4% high and 24% (8 cases, and 2 with no value); Tauc gap 22% low and 29% (27 cases). Over amorphous materials of all sorts, they were 1% high and 2% for 50 bond lengths, and 1% high and 13% for 53 coordination numbers. Between like materials the Tauc gap did no better than predicting no change. There were too few cases to judge dielectric constant κ. No formation energy or thermal conductivity was compared.", "properties": {"density": {"bar": "met", "least_change_taken_as_resolved": "10%"}, "Young's modulus": {"bar": "missed, with an error in a change of 20%, against a bar of 13% and 44% for predicting no change", "least_change_taken_as_resolved": "22%"}, "refractive index": {"bar": "missed, with an error in a change of 11%, against a bar of 3.5% and 22% for predicting no change", "least_change_taken_as_resolved": "13%"}, "mean bond length": {"bar": "missed, with an error in a change of 2.7% among films, against a bar of 2% and 22% for predicting no change", "least_change_taken_as_resolved": "4%"}, "mean coordination number": {"bar": "missed, with an error in a change of 13% (15% among films), against a bar of 10% and 69% for predicting no change", "least_change_taken_as_resolved": "17%"}}, "failed": {"Tauc gap, between like materials": "an error in a change of 29%, against a bar of 9% and 24% for predicting no change"}}, "atoms_in_the_cell": {"As": 22, "Ge": 39, "Se": 42}, "density_g_per_cm3": 4.639, "youngs_modulus_gpa": 29.417, "mean_coordination": 2.951, "mean_bond_length_angstrom": 2.458, "formation_energy_ev_per_atom": -0.083, "static_dielectric_constant": 15.556, "refractive_index": 3.384, "tauc_gap_ev": 0.966, "bulk_modulus_gpa": 20.831, "shear_modulus_gpa": 11.631, "electronic_dielectric_constant": 10.202, "hse06_gap_between_levels_at_gamma_ev": 1.151, "failures": [], "structure_from_the_learned_potential": {"cubic_cell_side_angstrom": 14.047, "positions_angstrom": {"As": [[9.594, 4.593, 10.42], [8.883, 11.811, 12.456], [10.271, 12.362, 3.03], [9.033, 1.451, 7.116], [9.734, 7.786, 12.383], [12.087, 7.007, 11.91], [1.333, 7.889, 13.598], [6.887, 1.905, 8.276], [3.141, 4.212, 8.942], [6.478, 13.417, 9.955], [0.888, 5.21, 8.799], [8.456, 6.776, 10.473], [9.128, 12.984, 7.219], [3.699, 3.372, 6.707], [8.143, 1.265, 12.001], [9.941, 2.175, 3.31], [8.907, 13.471, 10.586], [3.349, 4.23, 13.936], [2.683, 1.84, 13.857], [0.217, 7.036, 1.585], [6.698, 13.802, 4.04], [6.869, 12.266, 7.845]], "Ge": [[8.513, 8.96, 2.956], [1.676, 12.673, 12.516], [12.489, 5.758, 5.724], [8.933, 1.725, 1.068], [6.16, 3.827, 6.913], [7.733, 3.069, 10.353], [10.688, 7.581, 5.922], [4.2, 6.379, 8.427], [10.396, 4.813, 3.257], [13.452, 12.474, 1.676], [6.674, 11.26, 11.267], [12.414, 11.936, 10.942], [8.828, 5.927, 5.079], [13.731, 1.145, 11.16], [2.818, 11.92, 7.819], [13.401, 9.018, 12.699], [2.719, 9.773, 0.399], [11.576, 10.528, 4.059], [0.41, 4.425, 11.728], [4.344, 3.805, 2.316], [8.566, 12.393, 4.846], [1.324, 4.833, 1.167], [3.494, 0.875, 6.575], [11.422, 12.568, 13.211], [12.386, 6.007, 0.184], [9.597, 9.9, 11.087], [5.269, 9.783, 7.084], [2.478, 4.945, 5.156], [6.256, 6.279, 11.554], [0.156, 12.905, 5.599], [8.048, 1.654, 4.851], [5.549, 13.53, 6.183], [5.904, 1.224, 0.665], [0.712, 6.011, 6.526], [3.6, 7.924, 6.512], [5.733, 8.965, 0.415], [9.736, 4.955, 7.913], [11.541, 0.287, 3.803], [13.767, 3.002, 8.378]], "Se": [[2.981, 0.073, 8.741], [3.819, 10.299, 9.134], [13.474, 0.799, 2.627], [4.125, 9.072, 2.187], [4.171, 1.27, 2.266], [10.156, 5.536, 0.971], [13.718, 0.009, 13.259], [4.549, 10.318, 12.862], [1.244, 8.267, 6.32], [11.559, 9.823, 6.281], [11.339, 10.371, 9.535], [12.744, 4.77, 3.554], [1.858, 3.586, 3.258], [7.815, 10.12, 4.928], [7.692, 13.714, 0.971], [4.63, 0.905, 12.751], [10.789, 7.118, 8.288], [10.901, 8.589, 2.806], [0.476, 10.661, 11.278], [4.025, 11.627, 5.686], [12.499, 3.157, 10.683], [4.389, 7.423, 10.564], [7.118, 3.287, 0.876], [5.977, 6.658, 13.929], [12.147, 14.001, 6.103], [7.621, 9.624, 9.743], [1.813, 2.277, 11.375], [10.208, 1.907, 13.114], [4.159, 6.447, 4.603], [6.805, 3.683, 4.621], [11.797, 3.76, 6.963], [7.799, 10.055, 0.948], [11.96, 10.269, 0.031], [5.749, 3.959, 11.337], [13.445, 3.75, 0.034], [1.899, 12.039, 0.889], [7.447, 6.915, 3.254], [13.225, 13.673, 9.466], [0.564, 11.384, 7.364], [13.964, 11.151, 3.814], [6.512, 5.999, 7.754], [1.772, 0.497, 4.923]]}}, "structure_relaxed_by_dft": {"cubic_cell_side_angstrom": 14.08, "positions_angstrom": {"As": [[9.726, 4.594, 10.54], [9.038, 11.872, 12.414], [10.129, 12.162, 3.032], [9.08, 1.364, 7.123], [9.8, 7.774, 12.271], [12.146, 6.96, 11.841], [1.207, 7.862, 13.782], [6.935, 1.934, 8.284], [3.193, 4.484, 8.981], [6.568, 13.386, 10.087], [0.851, 5.29, 8.831], [8.662, 6.802, 10.257], [9.086, 12.913, 7.215], [3.75, 3.534, 6.798], [8.197, 1.255, 12.008], [10.018, 2.009, 3.289], [9.04, 13.555, 10.54], [3.33, 4.565, 14.0], [2.653, 2.174, 13.756], [14.074, 7.059, 1.674], [6.655, 13.826, 4.104], [6.765, 12.364, 7.863]], "Ge": [[8.276, 8.861, 2.991], [1.793, 12.725, 12.701], [12.342, 5.662, 5.715], [8.936, 1.632, 1.095], [6.203, 3.901, 6.962], [7.834, 3.096, 10.358], [10.572, 7.597, 6.269], [4.233, 6.632, 8.364], [10.319, 4.711, 3.091], [13.504, 12.144, 1.517], [6.897, 11.23, 11.297], [12.599, 12.021, 11.218], [8.71, 5.82, 4.923], [13.928, 1.214, 11.281], [2.665, 12.064, 7.888], [13.393, 8.955, 12.768], [2.755, 9.782, 0.095], [11.473, 10.286, 3.987], [0.36, 4.576, 11.793], [4.266, 3.97, 2.334], [8.457, 12.283, 4.849], [1.264, 4.964, 1.237], [3.459, 1.075, 6.768], [11.624, 12.4, 13.686], [12.331, 5.983, 0.125], [9.793, 9.947, 11.059], [5.194, 9.99, 7.163], [2.378, 5.04, 5.21], [6.459, 6.396, 11.355], [0.263, 12.862, 5.235], [8.124, 1.586, 4.839], [5.46, 13.723, 6.266], [5.841, 1.339, 0.755], [0.548, 6.067, 6.553], [3.443, 8.149, 6.505], [5.881, 9.058, 0.208], [10.017, 4.987, 8.061], [11.49, 14.064, 3.846], [13.938, 2.967, 8.452]], "Se": [[3.105, 0.125, 8.917], [3.764, 10.47, 9.196], [13.453, 0.334, 2.621], [4.19, 8.933, 1.873], [4.156, 1.439, 2.371], [10.117, 5.367, 0.755], [13.968, 0.194, 13.38], [4.966, 10.525, 12.596], [1.035, 8.36, 6.441], [11.605, 9.833, 6.281], [11.568, 10.558, 9.621], [12.651, 4.59, 3.557], [1.829, 3.639, 3.278], [7.592, 10.046, 4.978], [7.545, 13.763, 0.967], [4.64, 1.126, 12.809], [11.344, 7.035, 8.523], [10.593, 8.301, 2.968], [0.542, 10.641, 11.483], [3.912, 11.821, 5.761], [12.588, 3.125, 10.755], [4.559, 7.613, 10.514], [7.23, 3.302, 0.87], [6.348, 6.784, 13.733], [12.076, 13.802, 6.081], [7.776, 9.666, 9.71], [1.933, 2.495, 11.356], [10.256, 1.784, 13.202], [3.983, 6.63, 4.626], [6.907, 3.674, 4.652], [11.933, 3.585, 7.047], [7.876, 10.112, 1.002], [11.608, 9.896, 13.986], [5.853, 4.077, 11.278], [13.507, 3.768, 0.056], [1.876, 12.009, 1.002], [7.169, 6.826, 3.192], [13.515, 13.669, 9.662], [0.468, 11.552, 7.416], [13.713, 10.433, 3.262], [6.529, 6.13, 7.672], [1.675, 0.982, 5.328]]}}, "run_times": ["melt and quench on a learned NEP in LAMMPS, and an anneal on PET-MAD-S 1.6, 6 runs (97 to 103 atoms): 1,003 to 1,729 s each on 4 vCPUs (AMD EPYC, Intel Xeon).", "r²SCAN+rVV10 relaxation in VASP, 6 runs (97 to 103 atoms): 553 to 1,016 s each on 16 vCPUs (AMD EPYC, Intel Xeon).", "r²SCAN response to a field in VASP, 3 runs (97 to 103 atoms): 1,576 to 3,043 s each on 16 vCPUs (AMD EPYC).", "r²SCAN+rVV10 force constants in VASP, 3 runs (97 to 103 atoms): 443 to 553 s each on 16 vCPUs (AMD EPYC, Intel Xeon).", "r²SCAN+rVV10 elastic constants in VASP, 6 runs (97 to 103 atoms): 730 to 1,078 s each on 16 vCPUs (AMD EPYC, Intel Xeon).", "HSE06 levels in VASP, 4 runs (97 to 103 atoms): 123 to 230 s each on 16 vCPUs (AMD EPYC, Intel Xeon).", "r²SCAN optical spectrum in VASP, 4 runs (97 to 103 atoms): 349 to 695 s each on 16 vCPUs (AMD EPYC, Intel Xeon).", "r²SCAN response to a field in VASP, with no result: 6,216 s on 16 vCPUs (AMD EPYC)."]}